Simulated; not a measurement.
{"formula": "Y3ScCSb2", "space_group": "Immm", "property": "magnetic ordering temperature, exchange couplings and magnons", "method": {"name": "r²SCAN linear response, with a classical Monte Carlo", "program": "The DFT code and UppASD 6.0.2"}, "notes": ["The spins are turned slightly, with all the electrons free to relax, and the energy is mapped on E = −Σ J e·e over pairs of unit vectors, so a positive J favours parallel spins.", "The Curie–Weiss temperature is much rougher than an ordering temperature, and can have the wrong sign where couplings compete.", "A coupling's neighbours are the number of such pairs that an atom of its first site has, on average.", "An element's sites are numbered as they come in the structure.", "The values leave out spin–orbit coupling."], "caution": "Some of these results are doubtful; see the notes after them.", "values": {"curie_temperature_K": 153, "mean_field_temperature_K": 200, "curie_weiss_temperature_K": 200, "model_keeps_the_order": true, "magnon_bandwidth_meV": 316, "mean_spins_with_what_they_induce_μB": {"Y2": 0.43, "Sc": 0.52}, "chief_couplings": [{"pair": "Y2–Sc", "distance_Å": 3.39, "neighbours": 2, "J_meV": 5.72}, {"pair": "Y2–Sc", "distance_Å": 5.83, "neighbours": 4, "J_meV": 1.34}, {"pair": "Y2–Sc", "distance_Å": 5.89, "neighbours": 2, "J_meV": 2.19}, {"pair": "Y2–Y2", "distance_Å": 4.34, "neighbours": 4, "J_meV": 4.09}, {"pair": "Y2–Y2", "distance_Å": 6.94, "neighbours": 2, "J_meV": 2.14}, {"pair": "Sc–Sc", "distance_Å": 4.51, "neighbours": 2, "J_meV": 2.68}, {"pair": "Sc–Sc", "distance_Å": 4.74, "neighbours": 2, "J_meV": 5.21}]}, "structure": {"cell": {"a": 4.505, "b": 4.737, "c": 15.851}, "sites": [["Y", "2a", 0, 0, 0], ["Y", "4j", 0.5, 0, 0.3399], ["Sc", "2c", 0.5, 0.5, 0], ["C", "2d", 0.5, 0, 0.5], ["Sb", "4j", 0.5, 0, 0.1412]], "relaxed_in": "r²SCAN", "starting_structure": "a calculated one from the Alexandria database"}, "ground_state": {"method": "r²SCAN", "program": "dft", "energy_above_hull_meV_per_atom": 24, "magnetic_order": "ferromagnetic"}, "notes_on_the_results": {"notes": ["No d or f shell in it has a moment of over 0.25 μB, so the model takes the atoms with the largest moments for its spins. Such moments needn't act as rigid spins, so its temperatures may be far off.", "In this calculation it is a metal. The moment on Y1 (0.25 μB) counts as induced, and not as a spin. Induced moments are by Hirshfeld's partitioning.", "All of one atom's couplings add up to: Y2 +47.2, Sc +59.0 meV. The model fades them out between 12 and 24 Å, and each sum is of the faded ones, though the chief couplings are given whole.", "In the model this order is stable against every small turn, so no spiral, canting or other order lies lower.", "Moments this small change their size as they turn, which the model leaves out, so the temperatures may be wrong by a factor of two or more.", "The magnons are from linear spin-wave theory without anisotropy, and the stiffness D of ħω = Dq² is 331 meV Å², the geometric mean of three principal values that run from 140 to 1000. That is an exchange stiffness A of 1.1 pJ/m. But the long waves depend too much on distant couplings for that to be given as a value. The higher magnons would be broadened by the electrons' spin flips. The model holds these small moments at a fixed size, so its magnons may be far off.", "The response is on a k-mesh of 576 points, with a smearing of 0.1 eV.", "A metal's distant couplings converge slowly. In our test on 142 metals of up to 16 atoms, by the force theorem, a k-mesh 1.5 times as fine, with the couplings faded out by 36 Å, changed the mean-field temperature by a median 1%. It changed those stiffnesses and magnon speeds that we would give as values by a median 3%, and one in ten by over 14%, and it reversed the order's stability against small turns in 9 of the metals.", "The remaining notes are on the crystal's structure and ground state.", "DFT often gives a metal weak moments that the real one lacks, so this one's may not be real."]}, "run_times": {"this_property": ["r²SCAN single point (7 atoms, 120 k-points, spin-polarised, light settings): 12 s on 4 vCPUs (AMD EPYC).", "r²SCAN single point with exchange couplings (7 atoms, 576 k-points, spin-polarised): 9.4 min on 8 vCPUs (Intel Xeon).", "UppASD, classical Heisenberg Monte Carlo temperature scan with the model's ground state and spin waves (3 spins and 1,524 couplings per cell, supercells of some thousands of spins): 7.2 min on 2 vCPUs (AMD EPYC).", "Together these used 90 vCPU-minutes."]}}